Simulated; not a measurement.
{"formula": "Sr2TaO3N", "space_group": "Cmcm", "property": "Seebeck coefficient against doping and temperature", "of": {"carriers": "electrons"}, "method": {"name": "Boltzmann equation at a constant relaxation time, on HSE06's bands with spin–orbit coupling, as our own script fitted them to its levels and r²SCAN's", "program": "The DFT code and BoltzTraP2 26.3.1", "known_error": "In our only tests with gaps over 1 eV in r²SCAN, on three oxides and TiCoSb, whose gaps reach 2.2 eV, it fell short of all 14 measured coefficients, typically by a third."}, "notes": ["BoltzTraP2 interpolated the bands from 396 k-points that symmetry leaves distinct, and misses further points near the edges by about 1 meV.", "Each mass is that of one parabolic band with as many electrons and the same conductivity or Seebeck coefficient.", "While one sign of carrier conducts, the coefficient depends on how the relaxation time changes with energy, and not on its length. The second set of values has scattering in proportion to the density of states, which in doped crystals missed measurements by more, nearly always falling short, and sometimes had the wrong sign.", "The highest power factor is sought among the dopings of 10¹⁷ to 10²¹ per cm³ that give the coefficient the carriers' own sign, and leave the Fermi level within 0.5 eV of the gap.", "Doping only moves the Fermi level in the static crystal's bands, which is crude at 10²¹ per cm³. Phonon drag and polarons are left out, and whether the crystal can be so doped or so heated isn't calculated.", "The remaining notes are on the crystal's structure and ground state.", "The gap in r²SCAN is typically 20 to 30% too narrow, by our tests."], "caution": "Some of these results are doubtful; see the notes after them.", "values": {"net_doping_per_cm3": [1e+18, 1e+19, 1e+20, 1e+21], "seebeck_coefficient_microvolt_per_K": {"300 K": [-482, -284, -94, null], "600 K": [-542, -344, -148, null], "900 K": [-577, -379, -182, null]}, "seebeck_coefficient_with_scattering_by_density_of_states_microvolt_per_K": {"300 K": [-477, -279, -90, null], "600 K": [-536, -338, -142, null], "900 K": [-570, -371, -174, null]}, "seebeck_coefficient_by_axis_microvolt_per_K": {"a": {"300 K": [-401, -204, -49, null], "600 K": [-486, -290, -125, null], "900 K": [-557, -361, -190, null]}, "b": {"300 K": [-483, -284, -94, null], "600 K": [-543, -344, -149, null], "900 K": [-578, -380, -183, null]}, "c": {"300 K": [-482, -284, -93, null], "600 K": [-542, -343, -147, null], "900 K": [-577, -378, -181, null]}}, "conductivity_over_relaxation_time_1e18_per_ohm_m_s": {"300 K": [0.088, 0.88, 8.6, null], "600 K": [0.085, 0.85, 8.3, null], "900 K": [0.083, 0.82, 8.1, null]}, "conductivity_over_relaxation_time_by_axis_1e18_per_ohm_m_s": {"a": {"300 K": [1.3e-05, 0.00011, 0.00049, null], "600 K": [7e-06, 6.7e-05, 0.00047, null], "900 K": [5.6e-06, 5.5e-05, 0.00048, null]}, "b": {"300 K": [0.11, 1.1, 10, null], "600 K": [0.1, 1.0, 10, null], "900 K": [0.099, 0.99, 9.8, null]}, "c": {"300 K": [0.16, 1.6, 15, null], "600 K": [0.15, 1.5, 15, null], "900 K": [0.15, 1.5, 14, null]}}, "fermi_level_above_the_conduction_band_bottom_eV": {"300 K": [-0.09, -0.03, 0.07, null], "600 K": [-0.22, -0.1, 0.05, null], "900 K": [-0.37, -0.18, 0.02, null]}, "conductivity_mass_in_electron_masses": {"300 K": [0.32, 0.32, 0.33, null], "600 K": [0.33, 0.33, 0.34, null], "900 K": [0.34, 0.34, 0.35, null]}, "seebeck_mass_in_electron_masses": {"300 K": [0.92, 0.9, 0.72, null], "600 K": [0.73, 0.72, 0.64, null], "900 K": [0.64, 0.63, 0.59, null]}, "highest_power_factor_over_relaxation_time_1e10_W_per_m_K2_s": {"300 K": 9.6, "600 K": 18, "900 K": 27}, "doping_at_that_power_factor_per_cm3": {"300 K": 4e+19, "600 K": 8e+19, "900 K": 1e+20}, "seebeck_coefficient_at_that_power_factor_microvolt_per_K": {"300 K": -169, "600 K": -170, "900 K": -169}, "gap_of_these_bands_eV": 2.0}, "structure": {"cell": {"a": 12.502, "b": 5.778, "c": 5.718}, "sites": [["Sr", "8g", 0.1444, 0.2299, 0.25], ["Ta", "4c", 0, 0.7319, 0.25], ["O", "4a", 0, 0, 0], ["O", "8g", 0.1604, 0.775, 0.25], ["N", "4b", 0, 0.5, 0]], "relaxed_in": "r²SCAN", "starting_structure": "a calculated one from the Open Quantum Materials Database"}, "ground_state": {"method": "r²SCAN", "program": "dft", "energy_above_hull_meV_per_atom": 0, "magnetic_order": "none"}, "notes_on_the_results": {"notes": ["The bands are r²SCAN's, corrected by a fit to HSE06's own levels at 38 k-points. Near the edges the fit misses a point that is left out of it by about 1 meV, on average.", "The bands have a gap of 2.00 eV, against a gap of 1.38 eV in r²SCAN with spin–orbit coupling.", "Within 0.3 eV of their bottom, the conduction bands have minima at the zone-boundary point k = (1, 0, 0) (one valley). Here k is in the reciprocal axes of the conventional cell. Valleys with a barrier of under 15 meV between them count as one.", "A null Seebeck coefficient at one doping is where the Fermi level would lie over 0.5 eV beyond the gap, which wasn't calculated.", "The values without an axis are for grains of all orientations side by side. It can conduct under 5% as well along a as it does at best, so the coefficient there is of little use."]}, "run_times": {"this_property": ["r²SCAN+SOC single point with band energies, 9 runs (14 atoms, 48 k-points): from 7 s (bands at 8 k-points) to 30 s (bands at 96 k-points) on 16 vCPUs (AMD EPYC), summing to 2.4 min.", "Gaussian-process model of a hybrid's correction to the bands, 3 runs: 1 s each on 4 vCPUs (AMD EPYC), summing to 3 s.", "HSE06+SOC single point with band energies, 2 runs (14 atoms, 3×3×3 k-mesh, light settings): 48 s (bands at 12 k-points) and 51 s (bands at 18 k-points) on 16 vCPUs (AMD EPYC).", "BoltzTraP2, band interpolation and Boltzmann transport (14 atoms, 3 bands, 396 irreducible k-points): 12 s on 4 vCPUs (AMD EPYC).", "BoltzTraP2, band interpolation and search for valleys (14 atoms, 3 bands, 396 irreducible k-points): 10 s on 4 vCPUs (AMD EPYC).", "Together these used 66 vCPU-minutes."]}}